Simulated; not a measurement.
{"series": "Mo(OH)Cl4* → MoOCl4* + H*, on the clean faces of conductors", "what_changes": "the face", "about": "These values are gathered from the members' own records, and the series may have further members that aren't given here. A pair of members is compared in the methods that have both. The methods disagree on it if two put it in opposite orders, each by more than any stated margin, and it's otherwise too close to tell if one is within that margin. Signs are counted likewise. A percentage is null where the mean size is within the margin. Agreement between methods doesn't show that they're right.", "quantities": [{"quantity": "the reaction's energy, in eV", "methods_and_checks": ["Plane-wave PAW DFT. rev-vdW-DF2 made the structures and vibrations, from starts that learned potentials proposed, and r²SCAN+rVV10, optB88-vdW and RPBE are single points on those structures. optB88-vdW is close kin to rev-vdW-DF2, so their agreement shows little, and RPBE has no dispersion, so it binds large fragments too weakly. A star marks what is adsorbed. Each fragment is alone in its cell on a clean face, where a film that grows is crowded and rough. Energies are electronic, with no zero-point energy unless they say so. Against 9 binding energies of H, O and small molecules on Ru, Rh and Ir, derived from measurements, the mean absolute error was 0.33 eV (29% of the mean size) in rev-vdW-DF2, 0.49 (43%) in r²SCAN+rVV10, 0.33 (29%) in optB88-vdW and 0.29 (25%) in RPBE. In rev-vdW-DF2, all of them were too strong. RPBE's error is mostly that of NH₃ and two alkanes, which it binds too weakly or not at all. In rev-vdW-DF2, 7 differences between them of over 0.2 eV (0.61 on average) were 25% off, and 100% had the right sign. So rev-vdW-DF2 missed our pass mark (0.2 eV and 25%, with differences under 50% off and 85% right in sign). Trends between faces are barely tested. No measured case had a halogen, a precursor or a large ligand, or was on Mo or a compound. In all 26 whole reactions that were checked against tabulated enthalpies (of metal halides, carbonyls and RuO₄), all four methods put the way from the gaseous precursor to the film too far uphill, by a mean 1.6 to 1.9 eV a molecule (47% to 57% of the mean size). Their spread doesn't show this error, and how it's shared among the steps is unknown."], "members": [{"member": "Mo(110)", "rev-vdW-DF2": -0.98, "r²SCAN+rVV10": -1.1, "optB88-vdW": -0.94, "RPBE": -0.91}, {"member": "Mo(321)", "rev-vdW-DF2": -1.03, "r²SCAN+rVV10": -1.08, "optB88-vdW": -1.05, "RPBE": -0.99}, {"member": "Mo₃Si(110)", "rev-vdW-DF2": 0.01, "r²SCAN+rVV10": 0.21, "optB88-vdW": 0.0, "RPBE": 0.25}, {"member": "Mo₅Si₃(110)", "rev-vdW-DF2": -0.16, "r²SCAN+rVV10": -0.09, "optB88-vdW": -0.18, "RPBE": -0.12}, {"member": "hexagonal MoSi₂(10-11)", "note": "Mo(OH)Cl4* moves an atom of the slab by 0.97 Å, so it doesn't simply lie on the face as that was cut.", "rev-vdW-DF2": -0.45, "r²SCAN+rVV10": -0.42, "optB88-vdW": -0.48, "RPBE": -0.44}, {"member": "tetragonal MoSi₂(110)", "rev-vdW-DF2": 0.07, "r²SCAN+rVV10": 0.3, "optB88-vdW": 0.05, "RPBE": 0.09}, {"member": "tetragonal MoSi₂(112)", "note": "MoOCl4* moves distant atoms of the slab by up to 0.46 Å, so its energy may include a change of the face itself.", "rev-vdW-DF2": 0.03, "r²SCAN+rVV10": 0.09, "optB88-vdW": -0.09, "RPBE": -0.22}, {"member": "β-Mo₂N(001)", "note": "Mo(OH)Cl4* has a moment in r²SCAN+rVV10 that differs from rev-vdW-DF2's by over 2 μB, so that energy may include the slab's own magnetism.", "rev-vdW-DF2": -0.46, "r²SCAN+rVV10": -0.16, "optB88-vdW": -0.41, "RPBE": -0.38}], "agreement": {"margin": 0.05, "all methods but RPBE": {"on_each_member's_sign": {"agree": 5, "disagree": 1, "too_close_to_tell": 2}, "on_each_pair's_order": {"agree": 23, "disagree": 0, "too_close_to_tell": 5}}, "all methods": {"on_each_member's_sign": {"agree": 5, "disagree": 1, "too_close_to_tell": 2}, "on_each_pair's_order": {"agree": 22, "disagree": 2, "too_close_to_tell": 4}}, "r²SCAN+rVV10 against rev-vdW-DF2": {"on_each_member's_sign": {"agree": 6, "disagree": 0, "too_close_to_tell": 2}, "on_each_pair's_order": {"agree": 24, "disagree": 0, "too_close_to_tell": 4}, "mean_difference": 0.09, "mean_absolute_difference_as_percent_of_the_mean_size": 33.2, "mean_absolute_difference_in_changes_between_members_as_percent_of_their_mean_size": 33.6}, "optB88-vdW against rev-vdW-DF2": {"on_each_member's_sign": {"agree": 5, "disagree": 0, "too_close_to_tell": 3}, "on_each_pair's_order": {"agree": 23, "disagree": 0, "too_close_to_tell": 5}, "mean_difference": -0.0162, "mean_absolute_difference_as_percent_of_the_mean_size": 9.7, "mean_absolute_difference_in_changes_between_members_as_percent_of_their_mean_size": 10.9}, "RPBE against rev-vdW-DF2": {"on_each_member's_sign": {"agree": 6, "disagree": 0, "too_close_to_tell": 2}, "on_each_pair's_order": {"agree": 22, "disagree": 2, "too_close_to_tell": 4}, "mean_difference": 0.0312, "mean_absolute_difference_as_percent_of_the_mean_size": 23.5, "mean_absolute_difference_in_changes_between_members_as_percent_of_their_mean_size": 27.2}}}, {"quantity": "the barrier, as the rise from the reactants to the highest of them, the top and the products, in eV", "methods_and_checks": ["Plane-wave PAW DFT. rev-vdW-DF2 made the structures and vibrations, from starts that learned potentials proposed, and r²SCAN+rVV10, optB88-vdW and RPBE are single points on those structures. optB88-vdW is close kin to rev-vdW-DF2, so their agreement shows little, and RPBE has no dispersion, so it binds large fragments too weakly. A star marks what is adsorbed. Each fragment is alone in its cell on a clean face, where a film that grows is crowded and rough. Energies are electronic, with no zero-point energy unless they say so. Against 15 barriers of small molecules on Ru, Rh, Ir and NiAl, derived from measurements (three are those of functionals that match molecular beams, one of them RPBE), the mean absolute error was 0.41 eV (46% of the mean size) in rev-vdW-DF2, 0.50 (55%) in r²SCAN+rVV10, 0.35 (39%) in optB88-vdW and 0.16 (18%) in RPBE. On average rev-vdW-DF2 put the 7 from the gas 0.56 eV (77%) too low, the 5 splittings on the surface 0.29 eV (31%) too low and the 3 recombinations 0.28 eV (22%) too high. In rev-vdW-DF2, 29 differences between them of over 0.2 eV (0.87 on average) were 58% off, and 86% had the right sign. So rev-vdW-DF2 missed our pass mark (0.2 eV and 25%, with differences under 50% off and 85% right in sign). RPBE met it. Trends between faces are barely tested. No measured case had a halogen, a precursor or a large ligand, or was on Mo or a silicide. In all 26 whole reactions that were checked against tabulated enthalpies (of metal halides, carbonyls and RuO₄), all four methods put the way from the gaseous precursor to the film too far uphill, by a mean 1.6 to 1.9 eV a molecule (47% to 57% of the mean size). Their spread doesn't show this error, and how it's shared among the steps is unknown."], "members": [{"member": "Mo(110)", "note": "Further bonds part past its top.", "rev-vdW-DF2": 0.83, "r²SCAN+rVV10": 0.94, "optB88-vdW": 0.87, "RPBE": 0.85}, {"member": "Mo(111)", "note": "On the lowest proposed path DFT couldn't converge this step's saddle, so the barrier is only an estimate, which may be too high or too low. Further bonds part past its top.", "rev-vdW-DF2": 1.29, "r²SCAN+rVV10": 1.43, "optB88-vdW": 1.34, "RPBE": 1.3}, {"member": "Mo(321)", "rev-vdW-DF2": 0.82, "r²SCAN+rVV10": 0.92, "optB88-vdW": 0.86, "RPBE": 0.83}, {"member": "Mo₃Si(110)", "rev-vdW-DF2": 1.0, "r²SCAN+rVV10": 1.26, "optB88-vdW": 1.03, "RPBE": 1.21}, {"member": "Mo₅Si₃(110)", "rev-vdW-DF2": 0.82, "r²SCAN+rVV10": 0.9, "optB88-vdW": 0.83, "RPBE": 0.87}, {"member": "hexagonal MoSi₂(10-11)", "note": "Mo(OH)Cl4* moves an atom of the slab by 0.97 Å, so it doesn't simply lie on the face as that was cut. The top moves an atom of the slab by 0.89 Å, so it doesn't simply lie on the face as that was cut.", "rev-vdW-DF2": 0.89, "r²SCAN+rVV10": 1.03, "optB88-vdW": 0.95, "RPBE": 0.88}, {"member": "tetragonal MoSi₂(110)", "rev-vdW-DF2": 1.31, "r²SCAN+rVV10": 1.57, "optB88-vdW": 1.38, "RPBE": 1.34}, {"member": "tetragonal MoSi₂(112)", "note": "MoOCl4* moves distant atoms of the slab by up to 0.46 Å, so its energy may include a change of the face itself.", "rev-vdW-DF2": 1.24, "r²SCAN+rVV10": 1.47, "optB88-vdW": 1.19, "RPBE": 1.08}, {"member": "β-Mo₂N(001)", "note": "Mo(OH)Cl4* has a moment in r²SCAN+rVV10 that differs from rev-vdW-DF2's by over 2 μB, so that energy may include the slab's own magnetism.", "rev-vdW-DF2": 1.11, "r²SCAN+rVV10": 1.51, "optB88-vdW": 1.17, "RPBE": 1.23}], "agreement": {"margin": 0.05, "all methods but RPBE": {"on_each_member's_sign": {"agree": 9, "disagree": 0}, "on_each_pair's_order": {"agree": 29, "disagree": 1, "too_close_to_tell": 6}}, "all methods": {"on_each_member's_sign": {"agree": 9, "disagree": 0}, "on_each_pair's_order": {"agree": 24, "disagree": 3, "too_close_to_tell": 9}}, "r²SCAN+rVV10 against rev-vdW-DF2": {"on_each_member's_sign": {"agree": 9, "disagree": 0}, "on_each_pair's_order": {"agree": 29, "disagree": 1, "too_close_to_tell": 6}, "mean_difference": 0.191, "mean_absolute_difference_as_percent_of_the_mean_size": 18.5, "mean_absolute_difference_in_changes_between_members_as_percent_of_their_mean_size": 48.8}, "optB88-vdW against rev-vdW-DF2": {"on_each_member's_sign": {"agree": 9, "disagree": 0}, "on_each_pair's_order": {"agree": 30, "disagree": 0, "too_close_to_tell": 6}, "mean_difference": 0.0344, "mean_absolute_difference_as_percent_of_the_mean_size": 4.4, "mean_absolute_difference_in_changes_between_members_as_percent_of_their_mean_size": 15.9}, "RPBE against rev-vdW-DF2": {"on_each_member's_sign": {"agree": 9, "disagree": 0}, "on_each_pair's_order": {"agree": 25, "disagree": 2, "too_close_to_tell": 9}, "mean_difference": 0.0311, "mean_absolute_difference_as_percent_of_the_mean_size": 6.7, "mean_absolute_difference_in_changes_between_members_as_percent_of_their_mean_size": 44.7}}}]}